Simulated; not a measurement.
{"formula": "Ce2Ni3Os", "space_group": "R-3m", "property": "plasma frequency and Fermi velocity", "method": {"name": "r²SCAN", "program": "The DFT code and BoltzTraP2 26.3.1", "known_error": "In our tests on 28 metals, its plasma frequencies missed the measured ones by 13% in the median and were mostly too high, most of all in the magnets Fe and FeSn, at 1.7 and 2.6 times the measured."}, "notes": ["BoltzTraP2 interpolated the bands from 231 irreducible k-points. The sums over the Fermi surface are at 300 K, without spin–orbit coupling. The plasma frequency is Drude's, unscreened. All electrons are taken to have one mean free path λ, which isn't calculated. Correlations that make electrons heavier are left out.", "Where Ce's 4f states lie at the Fermi level, their correlation can make the real velocity and plasma frequency far lower.", "The remaining notes are on the crystal's structure and ground state.", "r²SCAN leaves the 4f electron of trivalent Ce at the Fermi level, which can make an insulator a metal. A partly filled 4f shell has several states in r²SCAN, and a calculation can end in one that is up to 0.1 eV per atom above the lowest."], "structure": {"cell": {"a": 5.014, "c": 13.025}, "sites": [["Ce", "6c", 0, 0, 0.3732], ["Ni", "9d", 0.5, 0, 0.5], ["Os", "3a", 0, 0, 0]], "relaxed_in": "r²SCAN", "starting_structure": "a calculated one from the Alexandria database"}, "values": {"plasma_frequency_eV": 3.19, "rms_fermi_velocity_1e5_m_per_s": 2.38, "resistivity_times_mean_free_path_1e-16_ohm_m2": 12.3, "lowest_plasma_frequency_eV": 3.18, "highest_plasma_frequency_eV": 3.19, "resistivity_times_mean_free_path_along_best_axis_1e-16_ohm_m2": 12.1, "resistivity_times_mean_free_path_along_worst_axis_1e-16_ohm_m2": 12.8}, "ground_state": {"method": "r²SCAN", "program": "dft", "energy_above_hull_meV_per_atom": 3, "magnetic_order": "none"}, "notes_on_the_results": {"notes": ["The plasma frequency is 3.19 eV in the ab plane and 3.18 along c, with a root mean square of 3.19. On their own k-mesh, these sums have 1.08 states per eV and atom at the Fermi level.", "The resistivity times λ is 12.1 × 10⁻¹⁶ Ω m² in the ab plane and 12.8 along c, with a harmonic mean of 12.3."]}, "run_times": {"this_property": ["r²SCAN single point with band energies, 3 runs (6 atoms, 448 k-points): from 16 s (bands at 85 k-points) to 36 s (bands at 320 k-points) on 4 vCPUs (Intel Xeon), summing to 78 s.", "BoltzTraP2, band interpolation and Boltzmann transport, 2 runs (6 atoms, 9 bands): 6 s (231 irreducible k-points) and 7 s (85 irreducible k-points) on 4 vCPUs (AMD EPYC).", "Together these used 6.1 vCPU-minutes."]}}